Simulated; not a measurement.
{"formula": "Cr", "space_group": "Im-3m", "property": "relaxed structure and ground state", "method": {"name": "MS2", "program": "VASP 6.6.1", "in_general": "The crystal is relaxed with density functional theory in VASP, a plane-wave PAW code, using MS2, a meta-GGA functional, with spin. DFT starts from a learned potential's guess (PET-MAD or PET-OMat) where that lies near the starting structure, and from the starting structure too where the guess goes far. A few collinear magnetic orders are tried wherever a moment survives, and the relaxation keeps the starting symmetry unless such an order lowers it. All this is at 0 K, for perfectly ordered crystals, without zero-point energy, spin–orbit coupling, a Hubbard U or long-range dispersion forces. VASP gives the energies, forces and stresses, and our own optimiser moves the atoms and the cell, with the stress corrected for the finite cutoff. In our tests, runs on one structure settled in states up to 0.17 eV per atom apart, and volumes were up to 8% too small.", "caveats": ["In our tests on magnetic metals, MS2's runs in VASP on one structure settled in states up to 0.17 eV per atom apart."]}, "structure": {"cell": {"a": 2.895}, "sites": [["Cr", "2a", 0, 0, 0]], "relaxed_in": "MS2", "starting_structure": "a measured one from the Crystallography Open Database", "before_relaxation": {"space_group": "Im-3m", "cell": {"a": 2.884}, "sites": [["Cr", "2a", 0, 0, 0]]}}, "values": {"volume_Å3_per_atom": 12.13, "density_g_per_cm3": 7.12, "formation_energy_eV_per_atom": 0.0, "band_gap_eV": 0.0, "magnetic_order": "antiferromagnetic", "net_spin_moment_μB_per_formula_unit": 0.0, "largest_atomic_spin_moment_μB": 1.81}, "measured": ["Measured at an unlisted temperature: a = 2.884 Å (National Bureau of Standards (U.S.), Circular 539, 5, 1955; COD 5000220). The relaxed volume is 1.1% larger."], "notes_on_the_results": {"notes": ["Relaxed Cr: space group Im-3m, 1 atom in the primitive cell, 12.13 Å³ per atom, 7.12 g/cm³", "Neighbours: Cr has 14 Cr (8 at 2.51 and 6 at 2.90 Å).", "Formation energy: 0.000 eV per atom, from antiferromagnetic bcc Cr (space group Im-3m).", "Magnetism: antiferromagnetic, with no net moment. Spins are opposed in all of the Cr–Cr pairs at 2.51 Å and in none at 2.90 Å. The spins form alternating (100) layers, 1.4 Å apart. The moments within atomic spheres, whose radii are about 0.4 of each atom's shortest bond and so grow with it, are Cr ±1.81 μB.", "This is the lowest state found from 13 collinear starts. On one structure close to the final one, rougher runs with fewer k-points give the states these energies in meV per Cr, by the share of Cr–Cr pairs that are opposed: this order (all at 2.51 Å), −191; no moments, 0. With each relaxed and with the full k-points, this state lies 146 meV per Cr below the state without moments.", "Band gap (MS2): none, so it is a metal. Its electrons could fill whole bands, but these overlap the next by at least 1.41 eV. The density of states at the Fermi level, averaged over about 0.1 eV, is 0.22 per eV per atom."]}, "run_times": {"this_calculation": ["VASP, MS2 single point, 18 runs (light settings): from 16 s (1 atom, 15×15×15 k-mesh) to 6.0 min (4 atoms, 1,024 k-points, spin-polarised) on 4 vCPUs, summing to 22 min.", "The learned potential PET-OMat, finite-difference Hessian to precondition DFT's relaxation, 5 runs: from 9 s (1 atom) to 10 s (2 atoms) on 4 vCPUs (AMD EPYC), summing to 47 s.", "VASP, MS2 relaxation, 4 runs: from 90 s (1 atom, 22×22×22 k-mesh, 3 steps) to 4.7 min (2 atoms, 2,048 k-points, spin-polarised, 4 steps) on 4 vCPUs, summing to 9.4 min.", "VASP, MS2 relaxation (2 atoms, 4,394 k-points, spin-polarised, 3 steps): 2.2 min on 16 vCPUs (AMD EPYC).", "VASP, MS2 single point with band energies (2 atoms, 4,394 k-points, bands at 176 k-points, spin-polarised): 4.3 min on 4 vCPUs (AMD EPYC).", "Together these used 3.1 vCPU-hours."]}}